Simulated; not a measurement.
{"formula": "Cs2MnBr4", "space_group": "Pnma", "property": "effective masses", "method": {"name": "r²SCAN+U+rVV10 without spin–orbit coupling or phonons, as the bare bands' conductivity masses, averaged over each edge's carriers at 300 K", "program": "The DFT code and BoltzTraP2 26.3.1", "known_error": "We have no test on magnets, whose masses depend strongly on the functional and the U."}, "notes": ["A carrier's mass is the harmonic mean over directions.", "The distance to the next band is the least at one k-point, among the states within 0.1 eV of the edge.", "The moments are held in their order, which a real crystal may have lost at 300 K. Another order, even of nearly the same energy, can halve or double a heavy mass.", "Values are capped at 50 mₑ. A heavier mass is only rough, and the interpolation's noise can make it far too light.", "These masses can depend strongly on the U, and with the same U two codes differed by a quarter in one of our tests. Real carriers in such a crystal may hop as small polarons, which are left out.", "The remaining notes are on the crystal's structure and ground state.", "A real form can lie above another if it is made at high pressure or temperature. DFT can also misrank two forms, as r²SCAN puts rutile above anatase, and hcp Co above bcc.", "In our tests on five chlorides and bromides, the gap in r²SCAN with a U was up to 1.5 eV too narrow.", "r²SCAN+U+rVV10 can choose the wrong magnetic order, or give one to a crystal that really has none."], "caution": "The crystal's structure or ground state is in some doubt; see the notes after the results.", "values": {"electron_mass_mₑ": 0.48, "electron_masses_by_direction_mₑ": {"along b": 0.44, "along c": 0.48, "along a": 0.52}, "electron_density_of_states_mass_mₑ": 0.45, "effective_density_of_conduction_states_at_300_K_per_cm3": 7.6e+18, "conduction_bottom_at": "Γ", "distance_to_the_next_conduction_band_of_its_spin_eV": 0.2, "hole_mass_mₑ": 1.6, "hole_masses_by_direction_mₑ": {"along b": 0.55, "along a": 13, "along c": "over 50"}, "hole_density_of_states_mass_mₑ": 3.7, "effective_density_of_valence_states_at_300_K_per_cm3": 1.8e+20, "valence_top_at": "Γ", "distance_to_the_next_valence_band_of_its_spin_eV": 0.0}, "structure": {"cell": {"a": 10.223, "b": 7.71, "c": 13.523}, "sites": [["Cs", "4c", 0.0232, 0.25, 0.1684], ["Cs", "4c", 0.3709, 0.25, 0.9056], ["Mn", "4c", 0.2704, 0.25, 0.5775], ["Br", "4c", 0.0129, 0.25, 0.8984], ["Br", "4c", 0.1838, 0.25, 0.4045], ["Br", "8d", 0.1706, 0.5101, 0.6556]], "relaxed_in": "r²SCAN+U+rVV10 (U = 1.7 eV on Mn)", "starting_structure": "a measured one from the Crystallography Open Database"}, "ground_state": {"method": "r²SCAN+U+rVV10", "program": "dft", "energy_above_hull_meV_per_atom": 23, "magnetic_order": "antiferromagnetic"}, "notes_on_the_results": {"notes": ["Holes, whose edge lies at Γ: 0.55 mₑ along b, 12.6 along a and over 2100 along c, with a harmonic mean of 1.57. Their density-of-states mass, with all bands and valleys, is 3.69 mₑ. At the edge's own wavevector, the next band of its spin lies 0.08 eV lower. Among the states within 0.1 eV of the edge, that vertical distance falls to zero.", "The remaining notes are on the crystal's structure and ground state.", "Another structure of this formula, one built by analogy in space group I4/mmm, lies 12 meV per atom below the crystal."]}, "run_times": {"this_property": ["r²SCAN+U+rVV10 single point with band energies, 9 runs (28 atoms, 54 k-points, spin-polarised): from 53 s (bands at 1 k-point) to 5.4 min (bands at 160 k-points) on 16 vCPUs (AMD EPYC), summing to 34 min.", "BoltzTraP2, band interpolation and Boltzmann transport (28 atoms, 34 bands, 320 irreducible k-points): 11 s on 4 vCPUs (AMD EPYC).", "Together these used 9.0 vCPU-hours."]}}